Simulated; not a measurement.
{"formula": "CsCaI3", "space_group": "Pnma", "property": "refractive index and optical absorption", "method": {"name": "r²SCAN+rVV10 by independent particles, moved to HSE06's gap, without excitons, local fields, phonons or spin–orbit coupling", "program": "dft", "known_error": "In our tests on 54 crystals with direct gaps over 1.2 eV, it missed the refractive index measured below the gap by 3% on average, while Abbe numbers were about a quarter too high, and absorption near the edge was often only half the measured."}, "notes": ["If p, d or f levels of I form a band edge, spin–orbit coupling mixes them, which can brighten a weak or forbidden transition, though not one that parity forbids.", "The onsets rest on HSE06's gap, which is too narrow in such halides, and leave out excitons, which lower a real edge and so take back part of that error. In our tests on five, that gap lay from 1.5 eV under the measured edge of absorption to 0.3 above it.", "The remaining notes are on the crystal's structure and ground state.", "The gap of a halide in r²SCAN+rVV10 is typically 25 to 35% too narrow, by our tests.", "With spin–orbit coupling a gap in r²SCAN+rVV10 is usually too narrow, so it needn't be nearer the real one than the gap without."], "caution": "Some of these results are doubtful; see the notes after them.", "values": {"refractive_index_at_long_wavelengths": 1.85, "electronic_permittivity": 3.43, "refractive_index_at_589_nm": 1.9, "birefringence_at_long_wavelengths": 0.006, "birefringence_at_589_nm": 0.006, "abbe_number": 26, "onset_of_direct_absorption_at_1_per_μm_eV": 5.24, "onset_above_band_gap_eV": 0.12, "onset_of_direct_absorption_at_10_per_μm_eV": 5.44, "direct_absorption_at_589_nm_per_μm": 0, "efficiency_of_an_ideal_solar_cell_0.5_μm_thick_by_direct_absorption_percent": 0.0}, "structure": {"cell": {"a": 8.679, "b": 12.232, "c": 8.396}, "sites": [["Cs", "4c", 0.0621, 0.25, 0.4795], ["Ca", "4a", 0, 0, 0], ["I", "4c", 0.5009, 0.25, 0.5619], ["I", "8d", 0.2012, 0.5307, 0.6986]], "relaxed_in": "r²SCAN+rVV10", "starting_structure": "a calculated one from the Materials Cloud three-dimensional crystals database, as copied in the data set Massive Atomic Diversity"}, "ground_state": {"method": "r²SCAN+rVV10", "program": "dft", "energy_above_hull_meV_per_atom": 15, "magnetic_order": "none"}, "notes_on_the_results": {"notes": ["Every transition is moved up by 0.70 eV, which makes the least direct gap 5.14 eV, as in HSE06. The band gap in HSE06 is 5.12 eV, and without phonons nothing is absorbed between the two.", "The transition across r²SCAN+rVV10's least direct gap, at Γ, is weak: its Kane energy 2|p|²/m is 0.22 eV, as a mean over polarisations (0.00 along a, 0.66 along b and 0.00 along c). Several states lie at each end, and the Kane energy is summed over those at one end. The first transition at that point whose mean Kane energy is 1 eV or more lies 0.10 eV higher.", "The polarisations' onsets lie close together: their spread, from where one reaches 1 per μm to where all do, is 0.03 eV.", "Up to 12 eV, the mean ε₂, smoothed by 0.1 eV, has peaks of 5.8 at 6.2 eV and 6.4 at 8.1 eV.", "Spin–orbit coupling, which is left out, narrows the least direct gap by 0.33 eV, and may move the onsets by as much.", "The remaining notes are on the crystal's structure and ground state.", "The crystal lies 15 meV per atom above another structure of this formula, one from the Materials Project in space group Pnma too but with its atoms arranged differently.", "The ground state's band edges weren't searched for again with spin–orbit coupling, so its gap with that may be too wide."]}, "run_times": {"this_property": ["HSE06 single point with band energies (20 atoms, 8 k-points, bands at 5 k-points): 93 s on 32 vCPUs (Intel Xeon).", "r²SCAN+rVV10 single point with independent-particle optics (20 atoms, 24 k-points, 12-point k-mesh for the optics, 306 bands, k·p interpolation between the k-points): 4.1 min on 4 vCPUs (AMD EPYC).", "r²SCAN+rVV10 single point with independent-particle optics (20 atoms, 24 k-points, 1 k-point for the optics, 85 empty bands): 91 s on 4 vCPUs (AMD EPYC).", "Together these used 72 vCPU-minutes."]}}